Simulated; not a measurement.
{"formula": "Zn(VO)2(PO4)2", "space_group": "Fdd2", "property": "magnetic ordering temperature, exchange couplings and magnons", "method": {"name": "r²SCAN+U (U = 1 eV on V) fit to collinear orders' energies, with a classical Monte Carlo", "program": "The DFT code and UppASD 6.0.2", "known_error": "On oxides and fluorides with a U it was mostly too low, and came within a quarter of the measured ordering temperature for 7 of 9 in our first test but only 1 of 11 in a second, where it gave 0.1 to 2 times the measured one, and it was far too high for a ferromagnetic iodide."}, "notes": ["These values belong to the calculated collinear order, which may well not be the real one, and another order would have others.", "The couplings are from the energies of collinear orders, with the relaxed crystal held. 21 runs were made, in cells of up to 60 atoms. The k-meshes have 16 to 32 points.", "The model leaves out anisotropy, which can hold a collinear order against a small gain.", "The Curie–Weiss temperature is much rougher than an ordering temperature, and can have the wrong sign where couplings compete.", "A coupling's neighbours are the number of such pairs that an atom of its first site has, on average.", "With the same couplings, quantum spins S would have mean-field and Curie–Weiss temperatures (S + 1)/S times as large as these classical ones.", "With a U the couplings and magnons may still be too strong. Classical spins order too low, which can hide that in the temperature.", "The remaining notes are on the crystal's structure and ground state.", "r²SCAN+U can choose the wrong magnetic order, or give one to a crystal that really has none.", "A U can give moments to a compound with one d electron that really has none, as it does the metal SrVO₃, and VO₂, whose ions really pair."], "caution": "Some of these results are doubtful; see the notes after them.", "values": {"curie_temperature_K": null, "mean_field_temperature_K": null, "curie_weiss_temperature_K": 16, "model_keeps_the_order": false, "magnon_bandwidth_meV": null, "mean_spins_with_what_they_induce_μB": {"V": 1.0}, "chief_couplings": [{"pair": "V–V", "distance_Å": 3.32, "neighbours": 2, "J_meV": 1.94}, {"pair": "V–V", "distance_Å": 4.37, "neighbours": 2, "J_meV": 0.07}, {"pair": "V–V", "distance_Å": 4.39, "neighbours": 1, "J_meV": -0.11}, {"pair": "V–V", "distance_Å": 5.32, "neighbours": 1, "J_meV": -0.03}, {"pair": "V–V", "distance_Å": 6.0, "neighbours": 2, "J_meV": 0.09}, {"pair": "V–V", "distance_Å": 6.04, "neighbours": 2, "J_meV": -0.22}, {"pair": "V–V", "distance_Å": 6.09, "neighbours": 2, "J_meV": 0.1}, {"pair": "V–V", "distance_Å": 6.61, "neighbours": 2, "J_meV": 0.13}, {"pair": "V–V", "distance_Å": 6.67, "neighbours": 2, "J_meV": -0.07}, {"pair": "V–V", "distance_Å": 6.79, "neighbours": 2, "J_meV": 0.02}, {"pair": "V–V", "distance_Å": 7.13, "neighbours": 2, "J_meV": 0.0}, {"pair": "V–V", "distance_Å": 7.35, "neighbours": 2, "J_meV": 0.03}]}, "structure": {"cell": {"a": 11.126, "b": 15.916, "c": 7.129}, "sites": [["Zn", "8a", 0, 0, 0], ["V", "16b", 0.1091, 0.115, 0.6254], ["P", "16b", 0.0056, 0.2927, 0.5087], ["O", "16b", 0.0091, 0.4185, 1.0098], ["O", "16b", 0.0082, 0.1401, 0.8566], ["O", "16b", 0.0194, 0.339, 0.6935], ["O", "16b", 0.1136, 0.2339, 0.4686], ["O", "16b", 0.1103, 0.2625, 0.0299]], "relaxed_in": "r²SCAN+U (U = 1 eV on V)", "starting_structure": "a calculated one from the Alexandria database"}, "ground_state": {"method": "r²SCAN+U", "program": "dft", "energy_above_hull_meV_per_atom": 54, "magnetic_order": "ferromagnetic", "kind_of_order_is_decided_in_this_method": false}, "notes_on_the_results": {"notes": ["They are fitted to E = −Σ J e·e over pairs of unit vectors, so a positive J favours parallel spins. There are 13 couplings, out to 7.4 Å, which take in those of longer bonds. Of the couplings, 1 is too small to tell from none, and taken as none. The fit misses the energies by 0.00 meV per spin, where those energies span 3.7 meV per spin.", "All of one atom's couplings add up to: V +4.01 meV.", "Cooled in UppASD, the model ends in a spiral or canted state, 0.28 meV per spin below this order. That gain is 12.3% of the cooled state's energy. In that state the V–V pairs at 6.04 Å that are parallel in this order have a mean cosine of −0.95, and the V–V pairs at 6.09 Å that are parallel in this order have a mean cosine of 0.00.", "In a classical Monte Carlo (UppASD) the cooled state orders at 5.0 K, against 18 K in mean field. Since that state isn't the collinear order that was calculated, neither of its temperatures is given as a value. In one direction its order has next to no stiffness, since its layers or chains are hardly coupled or since couplings cancel, and a lone layer or chain of such spins never quite orders. So the Monte Carlo's figure is only an estimate: the temperature at which the order spreads across the finite sample that was simulated, or across one of its layers. Whether and where the real crystal orders would depend on its anisotropy and on quantum fluctuations, which are left out.", "The remaining notes are on the crystal's structure and ground state.", "The magnetic order is undecided, since the lowest states are too close to rank with confidence."]}, "run_times": {"this_property": ["r²SCAN+U single point, 20 runs (spin-polarised): from 17 s (30 atoms, 32 k-points) to 44 s (60 atoms, 18 k-points) on 16 vCPUs (AMD EPYC), summing to 9.3 min.", "r²SCAN+U single point (30 atoms, 32 k-points, spin-polarised): 54 s on 4 vCPUs (AMD EPYC).", "UppASD, classical Heisenberg Monte Carlo temperature scan with the model's ground state (4 spins and 44 couplings per cell, supercells of some thousands of spins): 64 s on 16 vCPUs (AMD EPYC).", "Together these used 2.8 vCPU-hours."]}}